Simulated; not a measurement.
{"material": "amorphous Ge₃₉Se₃₃S₂₈", "family": "infrared chalcogenide glasses", "design": {"base": "S", "second": "Ge", "second_percent": 39, "third": "Se", "third_percent": 33, "fourth": null, "fourth_percent": 0}, "nominal_atomic_percent": {"Ge": 39.0, "S": 28.0, "Se": 33.0}, "method": "A learned potential (a NEP) cooled 6 melts of about 100 atoms (starting temperature 1200 K) at 0.7 K/ps, under 0.3 GPa, and another, PET-MAD, annealed them. r²SCAN+rVV10 then relaxed each glass's atoms and volume at 0 K. The melts were cooled under a load, which was chosen to bring six trial glasses near their measured densities. So fast a quench leaves more disorder than a real glass has, and the composition may really crystallise or unmix. VASP then calculated the cells in r²SCAN+rVV10 at one k-point, without spin. A cell counts as relaxed if no force is over 0.15 eV/Å. A learned potential proposes how the ions follow a strain or a field, and directions in which it slides are pinned. That can leave one cell's modulus a fifth too high. The moduli are Voigt's averages, an upper bound. Neighbours are counted within 0.4 Å of the sum of their covalent radii but not across four-membered rings, and their means are over the atoms. The mean bond length averages each kind of bond's median. The formation energy is from the elements' crystals and molecules, whose runs had their own cutoff and k-meshes, with no correction. The electrons' responses are plain r²SCAN's. The spectrum is of independent electrons on a finer mesh, with the empty bands raised by HSE06's shift. Tauc's line is fitted where α is 100,000 to 400,000 per cm. The index is at 1550 nm, from that spectrum alone. The index leaves out the defects' absorption, below the Tauc gap or under 0.25 eV in r²SCAN. A nearly gapless cell's index can be a fifth from the others'.", "check_against_measurements": {"summary": "Against measurements on chalcogenide films and glasses, this method's mean error, and its root-mean-square error in a change, were: density 3% low and 4% (32 cases, and 1 with no value); Young's modulus 14% low and 20% (32 cases); index 7% high and 11% (18 cases); dielectric constant κ 4% high and 24% (8 cases, and 2 with no value); Tauc gap 22% low and 29% (27 cases). Over amorphous materials of all sorts, they were 1% high and 2% for 50 bond lengths, and 1% high and 13% for 53 coordination numbers. Between like materials the Tauc gap did no better than predicting no change. There were too few cases to judge dielectric constant κ. No formation energy or thermal conductivity was compared.", "properties": {"density": {"bar": "met", "least_change_taken_as_resolved": "10%"}, "Young's modulus": {"bar": "missed, with an error in a change of 20%, against a bar of 13% and 44% for predicting no change", "least_change_taken_as_resolved": "22%"}, "refractive index": {"bar": "missed, with an error in a change of 11%, against a bar of 3.5% and 22% for predicting no change", "least_change_taken_as_resolved": "13%"}, "mean bond length": {"bar": "missed, with an error in a change of 2.7% among films, against a bar of 2% and 22% for predicting no change", "least_change_taken_as_resolved": "4%"}, "mean coordination number": {"bar": "missed, with an error in a change of 13% (15% among films), against a bar of 10% and 69% for predicting no change", "least_change_taken_as_resolved": "17%"}}, "failed": {"Tauc gap, between like materials": "an error in a change of 29%, against a bar of 9% and 24% for predicting no change"}}, "remarks": ["Tauc's line is fitted to the cells' mean r²SCAN spectrum of independent electrons, raised by that much, where α is 100,000 to 400,000 cm⁻¹."], "density_g_per_cm3": {"mean": 3.856, "standard_error": 0.039, "cells": 6}, "youngs_modulus_gpa": {"mean": 22.049, "standard_error": 0.888, "cells": 4}, "refractive_index": {"mean": 2.588, "standard_error": 0.02, "cells": 4}, "static_dielectric_constant": {"mean": 11.007, "standard_error": 0.504, "cells": 4}, "tauc_gap_ev": {"mean": 1.622, "standard_error": 0.041, "cells": 4}, "mean_coordination": {"mean": 2.737, "standard_error": 0.006, "cells": 6}, "mean_bond_length_angstrom": {"mean": 2.338, "standard_error": 0.002, "cells": 6}, "formation_energy_ev_per_atom": {"mean": -0.216, "standard_error": 0.002, "cells": 6}, "reuss_lower_bound_on_youngs_modulus_gpa": 16.976, "neighbours": {"Ge": {"Ge": {"number": 0.282, "median_distance_angstrom": 2.525}, "S": {"number": 1.509, "median_distance_angstrom": 2.25}, "Se": {"number": 1.859, "median_distance_angstrom": 2.395}}, "S": {"Ge": {"number": 2.101, "median_distance_angstrom": 2.25}}, "Se": {"Ge": {"number": 2.197, "median_distance_angstrom": 2.395}}}, "spectrum": {"note": "Near and below the gap it includes the defect states that so fast a quench leaves.", "photon_energy_ev": [0.6, 1.1, 1.6, 2.1, 2.6, 3.1, 3.6, 4.1, 4.6], "epsilon_2": [0.0, 0.062, 0.275, 1.442, 2.626, 4.187, 5.402, 6.117, 6.974]}, "notes_on_the_results": {"remarks": ["Cell 5 gave no elastic constants. They came out unstable, which this method's noise can cause.", "Cell 6 gave no elastic constants. They came out unstable, which this method's noise can cause.", "HSE06's highest filled and lowest empty levels at Γ, which may be a defect's, lie 1.57, 1.05, 1.35, 1.76 eV apart in the cells. It puts the six levels on each side of the gap 0.52 eV further apart, on average, than r²SCAN does.", "The cells' own indices are 2.530, 2.598, 2.602, 2.622, and those cells' mean density is 3.883 g/cm³."]}, "run_times": ["melt and quench on a learned NEP in LAMMPS, and an anneal on PET-MAD-S 1.6, 6 runs (100 atoms): 752 to 853 s each on 4 vCPUs (Intel Xeon).", "r²SCAN+rVV10 relaxation in VASP, 6 runs (100 atoms): 675 to 4,559 s each on 16 vCPUs (AMD EPYC, Intel Xeon).", "r²SCAN response to a field in VASP, 4 runs (100 atoms): 1,531 to 2,299 s each on 16 vCPUs (AMD EPYC).", "r²SCAN+rVV10 force constants in VASP, 4 runs (100 atoms): 506 to 708 s each on 16 vCPUs (AMD EPYC).", "r²SCAN+rVV10 elastic constants in VASP, 4 runs (100 atoms): 694 to 2,255 s each on 16 vCPUs (AMD EPYC).", "HSE06 levels in VASP, 4 runs (100 atoms): 159 to 195 s each on 16 vCPUs (AMD EPYC, Intel Xeon).", "r²SCAN optical spectrum in VASP, 4 runs (100 atoms): 378 to 766 s each on 16 vCPUs (AMD EPYC, Intel Xeon).", "r²SCAN+rVV10 elastic constants in VASP, with no result, 2 runs: 1,017 to 1,359 s each on 16 vCPUs (AMD EPYC)."]}